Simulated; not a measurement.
{"formula": "AgGaSe2", "space_group": "I-42d", "property": "point defect", "of": {"defect": "interstitial Se"}, "method": {"name": "HSE06 supercell at one k-point, with the atoms held where r²SCAN+rVV10 left them after a search in PBEsol, and corrected for its size", "program": "VASP 6.6.1, with our DFT code for the band gap and the permittivities, and pydefect 0.10.1 for the correction"}, "notes": ["Charges from +2 to −2 were calculated, in a supercell of 48 atoms whose images lie 10.9 Å apart. There, at one mean-value k-point, away from Γ, VASP relaxed 16 defect structures with PBEsol, and then, with r²SCAN+rVV10, the best at each charge that the defect held. A relaxation stops, often at its first step in the second functional, once it is predicted to gain under 4 meV more in the first or 8 meV in the second, and that gain is counted. One that runs out of steps may have up to 50 meV left. The size correction (after Kumagai and Oba) uses a static permittivity of 10.4.", "Each charge's spin was chosen at a k-point that splits degenerate levels, and in PBEsol unless another came close there, so a higher one may be the true one. Only its likeliest places were calculated, so a lower one may have been missed. Only the nearest neighbours are listed, so longer bonds may be left out.", "The remaining notes are on the crystal's structure and ground state.", "r²SCAN+rVV10 puts Cu's and Ag's filled d levels too high, so such a compound's gap is typically 0.6 to 1.1 eV too narrow, and can close."], "structure": {"cell": {"a": 5.989, "c": 10.916}, "sites": [["Ag", "4a", 0, 0, 0], ["Ga", "4b", 0, 0, 0.5], ["Se", "8d", 0.2813, 0.25, 0.125]], "relaxed_in": "r²SCAN+rVV10", "starting_structure": "a calculated one from the Open Quantum Materials Database"}, "values": {"host_band_gap_eV": 1.44, "stable_charges": [1, 0], "transition_levels": [{"charges": "+1/0", "above_valence_band_eV": 0.23, "below_conduction_band_eV": 1.21}]}, "ground_state": {"method": "r²SCAN+rVV10", "program": "our DFT code", "energy_above_hull_meV_per_atom": 0, "magnetic_order": "none"}, "notes_on_the_results": {"notes": ["VASP then ran HSE06 on three of the defect's structures and on the perfect cell, with the atoms held. Those are the states that were stable in r²SCAN or might become so, and the hybrid hasn't tested any other charge. The valence-band top is the perfect cell's highest level, moved by r²SCAN's step from its k-point to the true top, and the gap of 1.4 eV is HSE06's by our DFT code.", "As the Fermi level rises through the gap, the defect's charge goes from +1 to 0. (+1/0) lies 0.23 eV above the valence-band top and 1.21 eV below the conduction-band bottom. No negative state was found to be stable in the gap.", "Counting from the valence-band top, the study from r²SCAN+rVV10's energies, in the same gap, has (+1/0) at 0.32 eV.", "At a charge of 0, it has 1 Se at 2.32 Å, 1 Ga at 2.35 Å and 1 Ag at 2.70 Å, and one Se atom has moved 1.3 Å away from it. At a charge of +1, with one unpaired electron and 51% of the atoms' spin on two Se, it has 1 Se at 2.29 Å, 1 Ga at 2.43 Å and 1 Ag at 2.66 Å, and one Se atom has moved 1.2 Å away from it.", "The remaining notes are on the crystal's structure and ground state.", "The crystal's relaxation began in space group Cc with 8 atoms in the primitive cell, and ended within 0.03 Å of the higher symmetry of space group I-42d.", "An estimate puts this formula's other structure higher. It rests on a stored DFT result in our DFT code's r²SCAN+rVV10."], "on_the_method": {"known_error": "This sort of defect wasn't checked systematically, but donors' levels deeper than 0.1 eV were 0.3 eV from measured ones on average, and anion vacancies' 0.5 eV."}}, "run_times": {"this_property": ["Our DFT code, r²SCAN single point, 2 runs (8 atoms): 10 s (60 k-points) and 26 s (200 k-points) on 4 vCPUs (AMD EPYC).", "Our DFT code, r²SCAN single point with band energies (8 atoms, 120 k-points, bands at 172 k-points): 15 s on 16 vCPUs (AMD EPYC).", "Our DFT code, r²SCAN single point with band energies, 2 runs (8 atoms): 17 s (5×5×5 k-mesh, bands at 4 k-points) and 19 s (120 k-points, bands at 5 k-points) on 4 vCPUs (AMD EPYC).", "Our DFT code, HSE06 single point with band energies (8 atoms, 75 k-points, bands at 3 k-points): 1.8 min on 16 vCPUs (AMD EPYC).", "Our DFT code, r²SCAN DFPT Γ-point phonons, permittivity and Born charges with their ground state (8 atoms, 120 k-points, further k-points of its own for the field's response): 1.8 min on 16 vCPUs (AMD EPYC).", "pydefect, finite-size charge corrections, 17 runs: 2 to 3 s each on 4 vCPUs, summing to 40 s.", "Its runs, timed or not, include those on the perfect crystal, and the semilocal search for the defect's structures."]}}